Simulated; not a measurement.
{"formula": "BaYS2", "space_group": "R-3m", "property": "electric field gradients and quadrupole couplings", "method": {"name": "r²SCAN+rVV10", "program": "dft", "known_error": "In our tests on 74 crystals, 83 quadrupole couplings of various elements lay typically 10% from the measured ones, and within 25% four times in five, though small ones can be far off."}, "notes": ["The gradients are for atoms at rest. Vzz is the tensor's principal value of largest size. A coupling is the size of eQVzz/h, for the isotope's tabulated quadrupole moment Q (Stone, IAEA, INDC(NDS)-0833, 2021)."], "caution": "Some of these results are doubtful; see the notes after them.", "structure": {"cell": {"a": 4.085, "c": 21.265}, "sites": [["Ba", "3a", 0, 0, 0], ["Y", "3b", 0, 0, 0.5], ["S", "6c", 0, 0, 0.2369]], "relaxed_in": "r²SCAN+rVV10", "starting_structure": "a calculated one from the Alexandria database"}, "values": {"sites": {"Ba": {"Vzz_1e21_V_per_m2": -8.73, "asymmetry": 0.0, "isotope": "137Ba", "quadrupole_coupling_size_MHz": 49.8, "highest_NQR_line_MHz": 24.9}, "Y": {"Vzz_1e21_V_per_m2": 1.41, "asymmetry": 0.0}, "S": {"Vzz_1e21_V_per_m2": -0.48, "asymmetry": 0.0, "Vzz_axis": "along c", "isotope": "33S", "quadrupole_coupling_size_MHz": 0.804, "highest_NQR_line_MHz": 0.402}}}, "ground_state": {"method": "r²SCAN+rVV10", "program": "dft", "energy_above_hull_meV_per_atom": 7, "magnetic_order": "none"}, "notes_on_the_results": {"notes": ["By Löwdin's projections, S's p orbital along the axis of Vzz holds 1.59 electrons, and the two across it 1.59 each on average. These counts move charge from anions to cations, so they compare only between sites with like neighbours, and to about 0.03 electron. In our tests an imbalance of under 0.2 electron followed the gradient poorly.", "At Ba and Y, a coarser mesh of k-points may change the gradient by up to a quarter, or by 0.04 × 10²¹ V/m² where it is small."]}, "run_times": {"this_property": ["r²SCAN+rVV10 single point with electric field gradients, 2 runs (4 atoms): 8 s (4,000 k-points) and 17 s (10,976 k-points) on 16 vCPUs (AMD EPYC).", "r²SCAN+rVV10 single point (4 atoms, 2,048 k-points): 19 s on 4 vCPUs (AMD EPYC).", "Together these used 7.9 vCPU-minutes."]}}